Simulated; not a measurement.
{"formula": "Mg4Sb2O", "space_group": "I4/mmm", "property": "band gap under pressure", "method": {"name": "r²SCAN, from cells of slightly less and more volume with the shape and atoms relaxed, at 0 K", "program": "dft", "known_error": "In our tests of r²SCAN on nine mostly stiff crystals without moments, the gap's dE/d ln V was on average 1.0 eV from the measured one and its dE/dP 7 meV per GPa, though a soft crystal's error per GPa can be many times that."}, "notes": ["The slopes leave out spin–orbit coupling, which can change them."], "caution": "The crystal's structure or ground state is in some doubt; see the notes after the results.", "structure": {"cell": {"a": 4.317, "c": 14.433}, "sites": [["Mg", "4c", 0, 0.5, 0], ["Mg", "4e", 0, 0, 0.1559], ["Sb", "4e", 0, 0, 0.356], ["O", "2a", 0, 0, 0]], "relaxed_in": "r²SCAN", "starting_structure": "a calculated one from the Alexandria database"}, "values": {"gap_slope_with_pressure_meV_per_GPa": 31.6, "gap_slope_with_log_volume_eV": -2.16, "least_direct_gap_slope_with_log_volume_eV": -1.87, "hydrostatic_bulk_modulus_GPa": 68.4}, "ground_state": {"method": "r²SCAN", "program": "dft", "energy_above_hull_meV_per_atom": 102, "band_gap_eV": 0.61, "band_gap_with_spin_orbit_eV": 0.6, "magnetic_order": "none"}, "notes_on_the_results": {"notes": ["With 2% less and more volume (steps of 0.02 in ln V), and the shape and atoms relaxed, the pressure changes by +1.43 and −1.31 GPa, which is a bulk modulus of 68.4 GPa. Each 1% of volume changes a by 0.37% and c by 0.26%.", "The r²SCAN gap changes by +44 meV when squeezed and by −43 meV when stretched, so dE/d ln V is −2.16 eV and dE/dP is 31.6 meV per GPa.", "The least direct gap changes by +38 meV when squeezed and by −37 meV when stretched, so its dE/d ln V is −1.87 eV and its dE/dP is 27.3 meV per GPa.", "The remaining notes are on the crystal's structure and ground state.", "Without spin–orbit coupling, a narrow gap in r²SCAN of a compound of Sb, Te, Hg or Tl can be too wide as well as too narrow."]}, "run_times": {"this_property": ["r²SCAN relaxation in a fixed cell, 5 runs (7 atoms, 288 k-points): from 9 s (1 step) to 14 s (4 steps) on 4 vCPUs (AMD EPYC), summing to 55 s.", "r²SCAN single point with band energies, 3 runs (7 atoms, bands at 41 k-points): from 7 s (200 k-points) to 8 s (147 k-points) on 4 vCPUs (AMD EPYC), summing to 22 s.", "Together these used 5.1 vCPU-minutes."]}}